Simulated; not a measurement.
{"formula": "NaV5Br12", "space_group": "P1", "property": "relaxed structure and formation energy", "method": {"name": "r²SCAN+U+rVV10 (U = 1 eV on V)", "program": "dft", "known_error": "On oxides and halides with a U in our tests, it missed measured formation enthalpies by 0.03 eV per atom and volumes by 2% on average. Its competing phases and elements may have used any of our builds. Put on one zero, their energies agreed within 0.13 meV per atom in nine of ten, but about one magnetic run in fifty ended in another state."}, "notes": ["A learned potential took the relaxation's first steps, and DFT finished it. No distortion of lower symmetry was looked for, except any that an order of spins or orbitals brings, so the crystal may be unstable against one.", "The hull is built from a list of measured and predicted phases of these elements, in the same method. Most of those were relaxed by a learned potential and then loosely by DFT, which in a few left the potential's cell as it was.", "The energies of the metals with a U, and of O₂, F₂ and Cl₂, each have a shift that is fitted to measured formation enthalpies.", "A label such as V1 counts that element's sites, in the structure's order.", "The crystal's structure is within 0.1 Å of space group C2/m.", "The formation energy is relative to bcc Na, V's fitted energy and solid Br₂.", "Our list of phases has no other structure of this formula, so none was compared.", "In our tests on five chlorides and bromides, the gap in r²SCAN with a U was up to 1.5 eV too narrow.", "r²SCAN+U+rVV10 can choose the wrong magnetic order, or give one to a crystal that really has none.", "With a U, an order of the d orbitals can distort a crystal far more than it really does."], "caution": "Some of these results are doubtful; see the notes after them.", "structure": {"cell": {"a": 6.606, "b": 6.618, "c": 12.62, "alpha": 95.1, "beta": 94.88, "gamma": 119.94}, "sites": [["Na", "1a", 0, 0, 0], ["V", "1a", 0.1665, 0.834, 0.5], ["V", "1a", 0.3325, 0.6648, 1], ["V", "1a", 0.5004, 0.5003, 0.5], ["V", "1a", 0.6657, 0.3314, 0], ["V", "1a", 0.8337, 0.1666, 0.4999], ["Br", "1a", 0.0486, 0.4071, 0.1216], ["Br", "1a", 0.1276, 0.1276, 0.3797], ["Br", "1a", 0.2055, 0.539, 0.6185], ["Br", "1a", 0.3179, 0.3259, 0.8784], ["Br", "1a", 0.4009, 0.0316, 0.1219], ["Br", "1a", 0.4622, 0.794, 0.3814], ["Br", "1a", 0.54, 0.2075, 0.6192], ["Br", "1a", 0.5901, 0.9503, 0.878], ["Br", "1a", 0.6754, 0.6827, 0.1215], ["Br", "1a", 0.7938, 0.4599, 0.3808], ["Br", "1a", 0.8722, 0.8738, 0.6203], ["Br", "1a", 0.9668, 0.6017, 0.8785]], "relaxed_in": "r²SCAN+U+rVV10 (U = 1 eV on V)", "before_relaxation": {"source": "a guess, made by putting other elements into another crystal's structure, and relaxing or resizing it with learned potentials", "space_group": "C2/m", "cell": {"a": 6.687, "b": 11.641, "c": 13.833, "beta": 90.02}, "sites": [["Na", "2a", 0, 0, 0], ["V", "2d", 0, 0.5, 0.5], ["V", "4g", 0, 0.3333, 0], ["V", "4h", 0, 0.167, 0.5], ["Br", "4i", 0.166, 0, 0.3961], ["Br", "4i", 0.3631, 0, 0.8915], ["Br", "8j", 0.166, 0.3333, 0.3954], ["Br", "8j", 0.1811, 0.1818, 0.1084]]}}, "values": {"formation_energy_eV_per_atom": -1.231, "energy_above_hull_meV_per_atom": 8, "band_gap_eV": 0.23, "density_g_per_cm3": 4.36, "volume_Å3_per_atom": 26.16, "magnetic_order": "ferrimagnetic", "kind_of_order_is_decided_in_this_method": false, "net_moment_μB_per_formula_unit": 8.0, "dimensions_of_bonding": 2, "is_polar": false, "nearest_neighbours_Å": {"V–Br": 2.56, "Na–Br": 2.83}, "neighbours": {"Na": "6 Br (4 at 2.83 and 2 at 2.85 Å) [NaBr₆ octahedron, angles 84 to 94°]", "V1, V3 and V5": "6 Br at 2.65 to 2.66 Å [VBr₆ octahedron]", "V2": "6 Br (2 at 2.56 and 4 at 2.57 Å) [VBr₆ octahedron, angles 86 to 96°]", "V4": "6 Br (4 at 2.63 and 2 at 2.64 Å) [VBr₆ octahedron, angles 84 to 96°]", "Br1, Br4, Br5, Br8, Br9 and Br12": "2 V at 2.56 to 2.64 Å and 1 Na at 2.83 to 2.85 Å", "Br2, Br3, Br6, Br7, Br10 and Br11": "3 V at 2.65 to 2.66 Å"}, "shortest_distances_of_other_pairs_Å": {"V–V": 3.81, "Na–V": 3.81}, "lowest_mixture_of_other_formulas": [{"formula": "VBr2", "space_group": "P-3m1", "share_of_atoms": 0.667, "formation_energy_eV_per_atom": -1.209, "structure_is_from": "the Materials Project"}, {"formula": "VBr3", "space_group": "P-1", "share_of_atoms": 0.222, "formation_energy_eV_per_atom": -1.048, "structure_is_by_analogy": true}, {"formula": "NaBr", "space_group": "Fm-3m", "share_of_atoms": 0.111, "formation_energy_eV_per_atom": -1.8, "structure_is_from": "the Materials Project"}], "energy_above_that_mixture_meV_per_atom": 8}, "notes_on_the_results": {"notes": ["The crystal's relaxation began in space group C2/m with 18 atoms in the primitive cell, and didn't keep that symmetry.", "Through its 6 Br, Na shares edges with 6 V. Through their 6 Br, V1, V3 and V5 each share edges with 6 V. Through their 6 Br, V2 and V4 each share edges with 3 Na and 3 V.", "The strongest bonds, judged by their lengths, form layers, and the shortest contact between those is Br–Br at 3.83 Å.", "The magnetic order is undecided, since the lowest states are too close to rank with confidence.", "Occupations of the d shells' natural orbitals, out of 1 for each spin, with U = 1 eV on V: V3, majority 0.99 × 3, 0.17 × 2 and minority 0.13 × 2, 0.03 × 3; V4, majority 0.99 × 2, 0.94, 0.18 × 2 and minority 0.14 × 2, 0.03 × 3; V2, majority 1.00, 0.99, 0.32, 0.31, 0.20 and minority 0.23 × 2, 0.07, 0.06, 0.05; V5, majority 0.99 × 3, 0.17 × 2 and minority 0.13 × 2, 0.03 × 3. Other sites are left out.", "The electrons with a U may settle in several states, and this is the lowest that a search found in this cell. The orbitals with a U have less symmetry than the starting structure, and the atoms were free to follow.", "Whether the band gap is direct is left open, since the calculated cell is nearly 3 copies of a smaller one, whose bands it folds together."]}, "run_times": {"relaxation_and_ground_state": ["The learned potential PET-OMat, first guess at the structure, which DFT may not use (18 atoms): 11 s on 4 vCPUs (AMD EPYC).", "r²SCAN+U+rVV10 single point, 2 runs (18 atoms, 16 k-points, spin-polarised): 44 to 68 s each on 4 vCPUs (Intel Xeon).", "r²SCAN+U+rVV10 single point, 60 runs: from 12 s (18 atoms, 18 k-points, spin-polarised, light settings) to 1.9 min (36 atoms, 40 k-points, spin-polarised, light settings) on 16 vCPUs, summing to 48 min.", "r²SCAN+U+rVV10 search for the lowest filling of the orbitals (18 atoms, 9 k-points, spin-polarised, light settings): 24 min on 4 vCPUs (Intel Xeon).", "r²SCAN+U+rVV10 search for the lowest filling of the orbitals, 3 runs (18 atoms, 12 k-points, spin-polarised, light settings): 40 s to 12 min each on 16 vCPUs (Intel Xeon), summing to 16 min.", "r²SCAN+U+rVV10 relaxation, 14 runs (spin-polarised): from 58 s (18 atoms, 108 k-points, 2 steps) to 8.6 min (18 atoms, 108 k-points, 10 steps) on 16 vCPUs (Intel Xeon), summing to 44 min.", "r²SCAN+U+rVV10 single point with band energies, 2 runs (18 atoms, 224 k-points, spin-polarised): 2.9 min (bands at 21 k-points) and 4.3 min (bands at 133 k-points) on 16 vCPUs (Intel Xeon).", "Together these used 33 vCPU-hours."]}}